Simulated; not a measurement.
{"material": "amorphous Si₉₄Ca₆ oxide", "nominal_atomic_percent": {"Ca": 2.04, "O": 65.99, "Si": 31.97}, "how_its_cells_were_made": "The learned potential PET-MAD-S 1.6 cooled 6 melts of about 100 atoms (starting temperature 4300 to 4500 K) at 95 to 99 K/ps, with its pressure corrected to DFT's, to 45% of their starting temperature, and then to 300 K in a few ps. VASP, in r²SCAN+rVV10 without spin, then relaxed each glass's atoms and volume at 0 K. Springs kept the hot anions from pairing. So fast a quench leaves more disorder than a real glass has, and the composition may really crystallise or unmix.", "cell": "Number 4 of 6. One cell's values scatter about the glass's.", "atoms_in_the_cell": {"Ca": 2, "O": 66, "Si": 32}, "structure": {"method": "A learned potential's quench, last relaxed in r²SCAN+rVV10 by our DFT code.", "cubic_cell_side_angstrom": 11.264, "positions_angstrom": {"Ca": [[4.56, 1.04, 2.63], [7.27, 10.12, 8.89]], "O": [[0.87, 7.47, 4.85], [8.63, 9.97, 7.37], [6.26, 8.47, 1.0], [6.7, 3.89, 10.41], [9.96, 5.2, 2.55], [3.92, 4.59, 7.13], [0.35, 1.52, 8.99], [4.48, 9.33, 10.4], [2.53, 4.88, 1.57], [3.42, 7.39, 1.31], [11.2, 0.86, 0.17], [4.21, 10.02, 1.54], [2.51, 2.61, 8.32], [2.99, 2.31, 1.98], [2.84, 5.83, 9.27], [3.65, 0.33, 9.36], [9.93, 5.65, 11.19], [6.51, 1.68, 3.37], [3.41, 0.21, 4.63], [7.04, 6.34, 10.99], [0.42, 3.31, 1.98], [10.32, 9.75, 1.0], [2.18, 9.51, 8.76], [6.9, 4.22, 2.82], [4.88, 5.91, 2.74], [3.15, 2.82, 5.23], [1.64, 1.02, 6.52], [1.59, 2.92, 11.06], [11.01, 10.07, 9.8], [10.27, 9.48, 5.33], [10.24, 3.15, 10.46], [4.82, 9.63, 7.99], [1.68, 9.26, 1.06], [8.62, 7.32, 1.44], [4.68, 5.25, 0.24], [4.24, 9.12, 5.55], [11.21, 7.3, 1.59], [0.81, 7.56, 9.66], [7.32, 2.08, 0.98], [0.32, 5.02, 9.24], [1.63, 9.81, 5.47], [8.88, 7.54, 6.2], [9.03, 4.83, 8.8], [8.79, 0.06, 10.92], [5.42, 5.68, 9.03], [10.98, 8.69, 7.62], [11.02, 5.41, 5.73], [6.4, 8.05, 6.53], [7.16, 3.18, 7.89], [9.06, 2.73, 2.63], [4.22, 1.16, 6.97], [4.9, 2.62, 9.13], [4.07, 7.18, 7.36], [7.3, 5.61, 6.96], [6.23, 11.04, 0.3], [1.43, 6.52, 7.3], [0.29, 9.41, 3.2], [2.42, 5.35, 5.13], [8.0, 8.7, 10.34], [2.96, 9.03, 3.4], [6.93, 6.36, 4.5], [0.27, 3.18, 6.93], [7.05, 1.33, 9.72], [9.07, 3.78, 6.3], [10.81, 3.27, 4.37], [5.06, 4.51, 4.82]], "Si": [[5.38, 9.68, 0.45], [7.57, 7.76, 0.26], [7.43, 0.86, 11.24], [6.0, 5.24, 3.71], [0.21, 8.89, 1.7], [5.94, 5.31, 10.52], [1.95, 3.32, 1.37], [3.82, 1.68, 8.47], [7.43, 2.66, 2.56], [7.42, 6.89, 5.98], [3.64, 4.34, 5.55], [3.85, 5.82, 1.49], [1.32, 6.22, 8.89], [1.12, 2.06, 7.68], [0.4, 9.02, 4.74], [9.61, 8.95, 6.71], [9.91, 6.34, 1.4], [10.38, 3.64, 2.85], [3.08, 1.32, 5.81], [4.05, 5.79, 8.2], [10.33, 10.8, 11.07], [3.68, 9.99, 9.13], [0.27, 2.15, 10.51], [10.6, 3.87, 5.82], [1.15, 6.18, 5.75], [6.48, 2.78, 9.28], [8.17, 4.38, 7.5], [10.16, 4.68, 9.94], [4.88, 8.45, 6.84], [0.59, 9.0, 8.94], [3.05, 8.86, 1.8], [3.06, 9.85, 4.77]]}}, "density": {"method": "The volume that VASP's r²SCAN+rVV10 gave after the learned potential's quench.", "known_error": "It was 4% from the measured density (root mean square) in 45 oxide glasses and dense films.", "g_per_cm3": 2.36}, "thermal_conductivity": {"method": "Calculated by the harmonic theory of Allen and Feldman, in r²SCAN+rVV10 without spin, by our plane-wave PAW DFT code. That relaxed the cell's atoms again at its volume, to 0.003 eV/Å, and found its force constants by perturbation theory, at 500 eV and Γ. They were interpolated to 4×4×4 wavevectors, with the long-ranged forces of the Born charges. A mode's diffusivity sums its couplings to the others by the heat flux, and we gave that sum's delta function a Gaussian's standard deviation of 1.5 meV, which is four spacings of the lower half of the modes. The modes have Bose–Einstein statistics, and the structure is frozen at every temperature. Anharmonicity, the long free paths of sound waves, any electrons' heat and a film's interfaces are left out.", "known_error": "It usually reads low, and it failed its check on films. For about 55 bulk oxide glasses at room temperature, it gave a median 0.8 of the measured value, and 0.65 to 1.1 for eight in ten. About a quarter of those were measured as diffusivities, which we multiplied by our own heat capacities. For 19 oxide and nitride films the median was 0.8 too, but that range was 0.5 to 1.6, and it predicted the changes between one laboratory's films no better than assuming none. In–Zn and In–Ga–Zn oxides read 0.45 to 0.75, and no oxide of Hf or Zr could be checked. Other temperatures are nearly unchecked, and the cold values can be much lower still, as Si₃N₄'s was at 100 K.", "at_300_k_w_per_m_k": 1.04, "along_x_y_and_z_at_300_k_w_per_m_k": [1.19, 0.978, 0.961], "by_temperature_w_per_m_k": {"100 K": 0.53, "150 K": 0.73, "200 K": 0.868, "250 K": 0.968, "300 K": 1.04, "400 K": 1.15, "500 K": 1.21, "600 K": 1.25}}, "dielectric_response": {"method": "Perturbation theory in r²SCAN+rVV10 by our DFT code, on a shifted 2×2×2 mesh, with the ions' part from the harmonic modes at Γ. One soft mode can dominate that part in a cell.", "known_error": "These weren't themselves checked against measurements. In 356 oxide cells both constants were a median 2% above those of a method in VASP, whose static constant erred by about 25% against measured oxides. That one was 1.6 to 1.8 times too high for five of nine films with much La or Zr, and only 0.4 to 0.6 of the four highest measured constants, those of Nb₂O₅, SrTa₂O₆, LaLuO₃ and a bismuth borate.", "electronic_dielectric_constant": 2.26, "static_dielectric_constant": 4.76, "mean_born_charges_e": {"Ca": 2.28, "O": -1.65, "Si": 3.26}}, "run_times": ["r²SCAN+rVV10 relaxation, perturbation theory with a field and Allen–Feldman sums in our DFT code (100 atoms): 452 s on 16 vCPUs (AMD EPYC)."]}